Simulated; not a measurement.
{"formula": "Ba2SrPt2", "space_group": "P4/mbm", "property": "plasma frequency and Fermi velocity", "method": {"name": "r²SCAN", "program": "The DFT code and BoltzTraP2 26.3.1", "known_error": "In our tests on 28 metals, its plasma frequencies missed the measured ones by 13% in the median and were mostly too high, most of all in the magnets Fe and FeSn, at 1.7 and 2.6 times the measured."}, "notes": ["BoltzTraP2 interpolated the bands from 7752 irreducible k-points. The sums over the Fermi surface are at 300 K, without spin–orbit coupling. The plasma frequency is Drude's, unscreened. All electrons are taken to have one mean free path λ, which isn't calculated. Correlations that make electrons heavier are left out."], "values": {"plasma_frequency_eV": 1.89, "rms_fermi_velocity_1e5_m_per_s": 3.76, "resistivity_times_mean_free_path_1e-16_ohm_m2": 56.5, "lowest_plasma_frequency_eV": 1.81, "highest_plasma_frequency_eV": 1.93, "resistivity_times_mean_free_path_along_best_axis_1e-16_ohm_m2": 56.3, "resistivity_times_mean_free_path_along_worst_axis_1e-16_ohm_m2": 56.7}, "structure": {"cell": {"a": 8.504, "c": 4.419}, "sites": [["Ba", "4g", 0.1503, 0.6503, 0], ["Sr", "2b", 0, 0, 0.5], ["Pt", "4h", 0.3474, 0.8474, 0.5]], "relaxed_in": "r²SCAN", "starting_structure": "a calculated one from the Alexandria database"}, "ground_state": {"method": "r²SCAN", "program": "dft", "energy_above_hull_meV_per_atom": 60, "magnetic_order": "none"}, "notes_on_the_results": {"notes": ["The plasma frequency is 1.93 eV in the ab plane and 1.81 along c, with a root mean square of 1.89. On their own k-mesh, these sums have 0.31 states per eV and atom at the Fermi level.", "The resistivity times λ is 56.3 × 10⁻¹⁶ Ω m² in the ab plane and 56.7 along c, with a harmonic mean of 56.5."]}, "run_times": {"this_property": ["r²SCAN single point with band energies (10 atoms, 160 k-points, bands at 36 k-points): 30 s on 4 vCPUs (Intel Xeon).", "r²SCAN single point with band energies, 19 runs (10 atoms, 160 k-points): from 9 s (bands at 180 k-points) to 69 s (bands at 1,292 k-points) on 16 vCPUs, summing to 10 min.", "BoltzTraP2, band interpolation and Boltzmann transport, 6 runs (10 atoms, 5 bands): from 2 s (36 irreducible k-points) to 59 s (2,856 irreducible k-points) on 4 vCPUs (AMD EPYC), summing to 77 s.", "BoltzTraP2, band interpolation and Boltzmann transport (10 atoms, 5 bands, 7,752 irreducible k-points): 5.4 min on 32 vCPUs (AMD EPYC).", "Together these used 5.8 vCPU-hours."]}}